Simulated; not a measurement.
{"formula": "WC", "space_group": "P-6m2", "property": "the elastic constants, and the bulk, shear and Young's moduli", "method": {"name": "small strains, starting from the crystal as relaxed in optB88-vdW", "program": "VASP 6.6.1", "run_in": "optB88-vdW", "as_run": ["VASP strained the relaxed crystal, in optB88-vdW."], "in_general": "The cell is strained slightly along each independent direction, its atoms are relaxed, and the elastic constants are read from the stresses, in the ground state's own method and magnetic order. The moduli are Hill's means for a dense polycrystal at 0 K. They say how a perfect crystal gives at first, and nothing of when it yields or breaks. Our DFT code, VASP or ABINIT gives the forces and stresses, and our own scripts fit the constants to them. Outside our DFT code they also relax the atoms, and they correct VASP's stress for its cutoff."}, "notes": ["VASP strained the relaxed crystal, in optB88-vdW."], "structure": {"cell": {"a": 2.925, "c": 2.851}, "sites": [["W", "1a", 0, 0, 0], ["C", "1d", "1/3", "2/3", 0.5]], "relaxed_in": "optB88-vdW", "starting_structure": "a measured one from the Crystallography Open Database"}, "values": {"bulk_modulus_in_GPa": 383, "shear_modulus_in_GPa": 276, "Young's_modulus_in_GPa": 667}, "notes_on_the_results": {"notes": ["Elastic constants in GPa (atoms relaxed under strains of about 2%, x along a and y in the plane of a and b): C₁₁ = 691, C₁₂ = 231, C₁₃ = 171, C₃₃ = 933, C₄₄ = 294.", "A polycrystal, by Hill's mean: bulk modulus 383 GPa, shear modulus 276 GPa, Young's modulus 667 GPa, Poisson's ratio 0.21."]}, "run_times": {"this_calculation": ["The learned potential PET-OMat, finite-difference Hessian to precondition DFT's relaxation, 4 runs (2 atoms): 1 to 8 s each on 4 vCPUs (Intel Xeon), summing to 18 s.", "VASP, optB88-vdW relaxation in a fixed cell for the elastic constants, 4 runs (2 atoms, 22,736 k-points): from 58 s (1 step) to 15 min (3 steps) on 16 vCPUs, summing to 27 min.", "Together these used 7.3 vCPU-hours."]}}